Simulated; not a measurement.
{"formula": "ScIrZn2", "space_group": "I4/mmm", "property": "orbital make-up of the electronic states", "method": {"name": "r²SCAN, with Löwdin's projections of the states", "program": "our DFT code", "known_error": "In our tests on 61 crystals, our DFT code and VASP agreed within 0.05 eV on a centre and 1 point on a share nine times in ten, but another choice of orbitals often changes a share by 10 to 60% of itself, and typically moves a centre by 0.1 eV, or by 0.3 for an early metal's d and 0.7 for a metal's p."}, "notes": ["Our DFT code projects the states on free atoms' orbitals, made orthogonal by Löwdin's method, and our own script averages over energy, so counts and shares are approximate.", "A shell's centre is the mean energy of the middle 80% of its filled states, over all its element's atoms, and its marks are the means around their 10% and 90% points. Its count includes its share of the bonds, so a formally empty shell has one too.", "In our tests against measurement (in arXiv:1505.05245 and arXiv:2007.11150), r²SCAN put the d states of Zn and Cd 1.6 to 3.2 eV too high.", "Energies are from the Fermi level, and states are counted down to −12 eV, or −17 for Sc 3d and Zn 3d. A shell may have gaps between its marks, so its centre is a mean and needn't be a level. Weight in a distant band can pull a mark far out, and the centre too.", "Densities of states are of both spins, and are converged to about 5%, except beside narrow peaks and in dips. Those at the Fermi level are averaged over about 0.1 eV, so beside a steep edge they take in its tail.", "The d shell of Sc is wide enough to take in part of the neighbours' states, so its weight in the filled states and at the Fermi level can be too high.", "These states are calculated without spin–orbit coupling, which would split Ir 5d."], "caution": "Some of these results are doubtful; see the notes after them.", "structure": {"cell": {"a": 3.921, "c": 7.877}, "sites": [["Sc", "2a", 0, 0, 0], ["Ir", "2b", 0, 0, 0.5], ["Zn", "4d", 0, 0.5, 0.25]], "relaxed_in": "r²SCAN", "starting_structure": "a calculated one from the Alexandria database"}, "values": {"filled_shells": {"Sc 3d": {"electrons_per_atom": 2.2, "centre_eV": -3.0, "lower_mark_eV": -6.4, "upper_mark_eV": -0.7}, "Ir 5d": {"electrons_per_atom": 8.3, "centre_eV": -2.93, "lower_mark_eV": -4.9, "upper_mark_eV": -1.6}, "Zn 3d": {"electrons_per_atom": 9.9, "centre_eV": -7.78, "lower_mark_eV": -8.2, "upper_mark_eV": -7.4}}, "states_at_the_fermi_level_per_eV_per_atom": 0.31, "mean_states_per_eV_per_atom_in_ranges_from_the_fermi_level": {"−1.5 to 0 eV": 0.33, "−0.3 to 0 eV": 0.31, "0 to 0.3 eV": 0.34, "0 to 1.5 eV": 0.58}, "shares_at_the_fermi_level_percent": {"Sc 3d": 29, "Ir 5d": 26, "Zn 3d": 1, "the rest": 45}, "states_at_the_fermi_level_per_eV_per_atom_of_its_element": {"Sc 3d": 0.35, "Ir 5d": 0.32, "Zn 3d": 0.006}}, "ground_state": {"method": "r²SCAN", "program": "our DFT code", "energy_above_hull_meV_per_atom": 74, "magnetic_order": "none"}, "notes_on_the_results": {"notes": ["Within 1.5 eV of the Fermi level the density of states, per eV and atom and averaged over about 0.1 eV, is highest (1.76) at +1.40 eV. Within 1.5 eV of the Fermi level it is lowest (0.23) at +1.00 eV.", "The rest of the states lies in shells that aren't named, such as most elements' outer s, or in no orbital, as between the atoms. At the Fermi level it is so large that the named shells are a poor description. Most metals' empty p shells aren't projected on, so their neighbours' counts and shares take in part of that weight."]}, "run_times": {"this_property": ["Our DFT code, r²SCAN single point with density of states (4 atoms, 10×10×10 k-mesh, 19×19×19 k-mesh for the density of states): 24 s on 4 vCPUs (AMD EPYC)."]}}